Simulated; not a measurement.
{"material": "TaSn₂ on SiGe(001)", "family": "metallic compounds on silicon and germanium", "design": {"semiconductor": "SiGe", "face": "(001)", "contact": "TaSn2"}, "name": "TaSn₂ on SiGe(001)", "semiconductor": "SiGe", "semiconductor_face": "(001)", "contact": "TaSn2", "contact_structure": "relaxed from COD 1527604", "contact_space_group": "Fddd", "spin": "none, so any magnetic order is left out", "terminating_element": null, "segregated_element": null, "method": "Periodic cells of alternating semiconductor and contact, each with two interfaces and its own orientation of the contact, which takes the strain. The learned potential PET-MAD chose each cell's endings and arrangement. Our DFT code then relaxed all but the semiconductor's middle in r²SCAN (PAW, 480 eV). A barrier joins r²SCAN's Fermi level to the bulk's HSE06 band edges through the electrostatic potential in that middle, with spin–orbit coupling in the valence edge. It and the interface energy are means of the cell's two interfaces. The interface energy is against the bulk semiconductor and the strained contact, whose strain energy is the learned potential's, at the chemical potentials given, and against the pure element for any added atoms. A relaxation has settled once its forces are under 0.12 eV/Å and the next step promises under 0.03 eV, or once they are under 0.35 eV/Å and two steps have gained under 0.03 eV.", "check_against_measurements": {"summary": "This method failed its comparison with measurements on such contacts. Against published barriers of 12 compound contacts on Si and Ge, half of them sputtered nitrides and most with one reading, it was 0.30 eV off (root mean square). The difference between two contacts was 0.36 eV off, which is worse than the 0.26 eV of predicting none, and had the right sign in only 7 of 18 pairs that differ by 0.2 eV or more. Three of the nitrides, including the worst miss, had an amorphous layer at the interface, which the calculation lacks, but it fails without them too. SiGe and interface energies are unchecked. So these values are this method's, and aren't known to be a real contact's.", "properties": {}}, "notes": ["every interface is clean and at 0 K; the search lets the outer 3 to 4 Å of each crystal mix, which for a reactive metal can take up most or all of the contact, as that may be only 11 Å thick", "the search is short and can miss the lowest arrangement, and the barriers have no image lowering or band bending", "the k-mesh is shifted to leave out the zone's centre, so states at a band's very edge aren't sampled; a negative barrier means that the Fermi level lies in the band, and its size is rough", "VASP supplied the band edges' small steps from the k-mesh to the true extrema, and the spin–orbit shift", "SiGe is an ordered crystal, which stands for the alloy with equal parts"], "electron_barrier_eV": 0.73, "hole_barrier_eV": 0.31, "hse06_band_gap_eV": 1.03, "interface_energy_J_per_m2": 0.87, "values_are": "means over the cells", "cells_without_a_result": 0, "barrier_standard_error_eV": 0.08, "barrier_standard_error_is": "from the 0.14 eV by which such a contact's cells usually scatter", "chemical_potentials_against_the_elements_eV": {"Si": 0.01, "Ge": 0.01, "Ta": -0.12, "Sn": -0.05}, "cells": [{"contact_face": "(011)", "contact_strains_percent": [2.6, -2.3], "area_angstrom2": 61.5, "formula": "Ge40Si36Sn24Ta11", "electron_barrier_eV": 0.67, "hole_barrier_eV": 0.37, "interface_energy_J_per_m2": 0.91, "rough_electron_barriers_at_the_semiconductors_upper_and_lower_faces_from_the_field_in_its_middle_eV": [0.8, 0.53], "k_mesh": [6, 2, 1], "largest_force_eV_per_angstrom": 0.106, "relaxation_settled": true, "thickest_mixed_layer_angstrom": 0.0, "contact_atoms": 35, "contact_atoms_over_3.6_angstrom_from_the_semiconductors": 23, "structure_from_the_learned_potential": {"lattice_angstrom": [[3.921, 3.921, 0.0], [-7.841, 7.841, 0.0], [-1.772, 5.529, 39.737]], "species": ["Sn", "Sn", "Ta", "Ta", "Sn", "Sn", "Sn", "Sn", "Ta", "Ta", "Sn", "Sn", "Ge", "Ge", "Ge", "Ge", "Si", "Si", "Si", "Si", "Ge", "Ge", "Ge", "Ge", "Si", "Si", "Si", "Si", "Ge", "Ge", "Ge", "Ge", "Si", "Si", "Si", "Si", "Ge", "Ge", "Ge", "Ge", "Si", "Si", "Si", "Si", "Ge", "Ge", "Ge", "Ge", "Si", "Si", "Si", "Si", "Ge", "Ge", "Ge", "Ge", "Si", "Si", "Si", "Si", "Ge", "Ge", "Ge", "Ge", "Si", "Si", "Si", "Si", "Ge", "Ge", "Ge", "Ge", "Si", "Si", "Si", "Si", "Ge", "Ge", "Ge", "Ge", "Si", "Si", "Si", "Si", "Ge", "Ge", "Ge", "Ge", "Sn", "Sn", "Ta", "Sn", "Sn", "Sn", "Sn", "Ta", "Ta", "Sn", "Sn", "Sn", "Sn", "Ta", "Ta", "Sn", "Sn", "Sn", "Sn", "Ta", "Ta", "Sn", "Sn"], "cartesian_positions_angstrom": [[-4.596, 7.774, -17.749], [-1.605, 2.99, -17.611], [-3.26, 10.384, -17.298], [-0.237, 5.485, -17.12], [1.817, 3.358, -17.021], [-1.036, 8.27, -16.924], [0.432, 0.906, -15.584], [-2.452, 5.983, -15.155], [-5.456, 6.457, -15.136], [-0.206, 3.663, -14.917], [-4.211, 9.116, -14.929], [1.456, 5.881, -14.764], [-1.911, 8.163, -13.387], [2.043, 3.304, -13.385], [-2.032, 4.115, -13.1], [-5.854, 7.597, -12.908], [0.09, 3.833, -11.926], [-0.079, 7.903, -11.819], [3.813, 3.915, -11.792], [-3.777, 7.923, -11.758], [0.016, 5.855, -10.522], [-0.06, 1.958, -10.422], [-3.878, 5.928, -10.392], [-3.917, 9.835, -10.342], [-1.91, 5.86, -9.046], [1.919, 5.889, -9.041], [1.924, 1.952, -9.026], [-5.852, 5.922, -9.001], [-1.935, 7.84, -7.656], [1.939, 3.924, -7.645], [-1.961, 3.916, -7.632], [-5.881, 7.86, -7.602], [3.904, 3.921, -6.243], [-0.005, 3.918, -6.239], [-3.92, 3.924, -6.241], [-3.9, 7.845, -6.247], [0.0, 1.96, -4.852], [0.0, 5.881, -4.852], [-3.921, 5.881, -4.852], [-3.921, 9.802, -4.852], [-1.96, 9.802, -3.465], [1.96, 1.96, -3.465], [-1.96, 1.96, -3.465], [-1.96, 5.881, -3.465], [-5.881, 7.841, -2.079], [1.96, 3.921, -2.079], [-1.96, 3.921, -2.079], [-1.96, 7.841, -2.079], [-3.921, 3.921, -0.693], [-3.921, 7.841, -0.693], [3.921, 3.921, -0.693], [0.0, 3.921, -0.693], [-3.921, 5.881, 0.693], [-3.921, 9.802, 0.693], [0.0, 1.96, 0.693], [0.0, 5.881, 0.693], [-1.96, 1.96, 2.079], [-1.96, 5.881, 2.079], [-5.881, 5.881, 2.079], [1.96, 1.96, 2.079], [-1.96, 3.921, 3.465], [-1.96, 7.841, 3.465], [-5.881, 7.841, 3.465], [1.96, 3.921, 3.465], [3.921, 3.921, 4.852], [0.0, 3.921, 4.852], [0.0, 7.841, 4.852], [-3.921, 7.841, 4.852], [0.003, 1.96, 6.228], [-0.011, 5.894, 6.258], [-3.925, 5.875, 6.248], [-3.906, 9.79, 6.243], [-5.876, 9.769, 7.611], [-1.948, 2.007, 7.624], [-1.954, 9.735, 7.658], [-1.984, 5.919, 7.661], [1.975, 3.924, 8.93], [-5.845, 7.787, 8.996], [-1.97, 3.97, 9.047], [-1.979, 7.823, 9.152], [-3.908, 11.688, 10.313], [0.062, 4.042, 10.36], [0.026, 7.8, 10.526], [-4.004, 7.809, 10.552], [-0.317, 1.97, 11.491], [-4.301, 9.865, 11.839], [-3.9, 5.811, 11.941], [0.362, 5.863, 11.999], [1.484, 3.28, 13.466], [-2.182, 9.334, 13.44], [-1.389, 2.219, 13.764], [-1.902, 5.274, 13.741], [-6.939, 8.113, 14.423], [0.358, 6.622, 15.514], [-4.6, 9.451, 15.735], [-2.326, 7.6, 15.785], [2.417, 4.469, 15.96], [-4.506, 5.928, 16.095], [-0.178, 3.185, 16.335], [-2.019, 5.154, 17.686], [-7.182, 8.287, 17.867], [-0.719, 7.724, 18.067], [2.214, 2.805, 18.22], [-3.455, 8.562, 18.48], [1.359, 5.596, 18.478], [-0.032, 3.111, 19.942], [-4.886, 6.072, 19.906], [-2.824, 3.929, 20.223], [-5.728, 8.796, 20.328], [3.494, 3.492, 20.816], [-1.453, 6.5, 20.682]]}, "structure_relaxed_in_r2scan": {"lattice_angstrom": [[3.921, 3.921, 0.0], [-7.841, 7.841, 0.0], [-1.763, 5.542, 39.681]], "species": ["Sn", "Sn", "Ta", "Ta", "Sn", "Sn", "Sn", "Sn", "Ta", "Ta", "Sn", "Sn", "Ge", "Ge", "Ge", "Ge", "Si", "Si", "Si", "Si", "Ge", "Ge", "Ge", "Ge", "Si", "Si", "Si", "Si", "Ge", "Ge", "Ge", "Ge", "Si", "Si", "Si", "Si", "Ge", "Ge", "Ge", "Ge", "Si", "Si", "Si", "Si", "Ge", "Ge", "Ge", "Ge", "Si", "Si", "Si", "Si", "Ge", "Ge", "Ge", "Ge", "Si", "Si", "Si", "Si", "Ge", "Ge", "Ge", "Ge", "Si", "Si", "Si", "Si", "Ge", "Ge", "Ge", "Ge", "Si", "Si", "Si", "Si", "Ge", "Ge", "Ge", "Ge", "Si", "Si", "Si", "Si", "Ge", "Ge", "Ge", "Ge", "Sn", "Sn", "Ta", "Sn", "Sn", "Sn", "Sn", "Ta", "Ta", "Sn", "Sn", "Sn", "Sn", "Ta", "Ta", "Sn", "Sn", "Sn", "Sn", "Ta", "Ta", "Sn", "Sn"], "cartesian_positions_angstrom": [[-4.57, 7.775, -17.741], [-1.594, 2.946, -17.638], [-3.237, 10.395, -17.244], [-0.244, 5.456, -17.071], [1.83, 3.351, -17.0], [-0.958, 8.264, -16.875], [0.438, 0.931, -15.603], [-2.441, 5.988, -15.135], [-5.416, 6.484, -15.123], [-0.133, 3.638, -14.867], [-4.237, 9.14, -14.924], [1.454, 5.928, -14.78], [-1.923, 8.166, -13.384], [2.036, 3.319, -13.371], [-2.047, 4.153, -13.096], [-5.864, 7.546, -12.882], [0.062, 3.853, -11.91], [-0.092, 7.885, -11.801], [3.809, 3.912, -11.777], [-3.785, 7.908, -11.75], [0.004, 5.858, -10.499], [-0.059, 1.962, -10.422], [-3.883, 5.916, -10.385], [-3.932, 9.824, -10.34], [-1.922, 5.856, -9.03], [1.922, 5.891, -9.032], [1.917, 1.947, -9.014], [-5.861, 5.919, -9.001], [-1.944, 7.841, -7.653], [1.938, 3.923, -7.644], [-1.964, 3.916, -7.627], [-5.884, 7.853, -7.599], [3.903, 3.918, -6.241], [-0.005, 3.917, -6.238], [-3.922, 3.924, -6.241], [-3.906, 7.844, -6.244], [0.0, 1.96, -4.852], [0.0, 5.881, -4.852], [-3.921, 5.881, -4.852], [-3.921, 9.802, -4.852], [-1.96, 9.802, -3.465], [1.96, 1.96, -3.465], [-1.96, 1.96, -3.465], [-1.96, 5.881, -3.465], [-5.881, 7.841, -2.079], [1.96, 3.921, -2.079], [-1.96, 3.921, -2.079], [-1.96, 7.841, -2.079], [-3.921, 3.921, -0.693], [-3.921, 7.841, -0.693], [3.921, 3.921, -0.693], [0.0, 3.921, -0.693], [-3.921, 5.881, 0.693], [-3.921, 9.802, 0.693], [0.0, 1.96, 0.693], [0.0, 5.881, 0.693], [-1.96, 1.96, 2.079], [-1.96, 5.881, 2.079], [-5.881, 5.881, 2.079], [1.96, 1.96, 2.079], [-1.96, 3.921, 3.465], [-1.96, 7.841, 3.465], [-5.881, 7.841, 3.465], [1.96, 3.921, 3.465], [3.921, 3.921, 4.852], [0.0, 3.921, 4.852], [0.0, 7.841, 4.852], [-3.921, 7.841, 4.852], [0.001, 1.962, 6.227], [-0.013, 5.893, 6.257], [-3.925, 5.874, 6.242], [-3.905, 9.792, 6.238], [-5.875, 9.773, 7.601], [-1.948, 2.002, 7.619], [-1.952, 9.738, 7.643], [-1.987, 5.916, 7.654], [1.966, 3.926, 8.935], [-5.847, 7.793, 8.971], [-1.976, 3.963, 9.038], [-1.98, 7.826, 9.138], [-3.897, 11.686, 10.3], [0.054, 4.046, 10.366], [0.024, 7.8, 10.51], [-4.011, 7.811, 10.516], [-0.303, 1.961, 11.482], [-4.273, 9.859, 11.809], [-3.93, 5.827, 11.915], [0.372, 5.864, 12.012], [1.57, 3.163, 13.46], [-2.179, 9.321, 13.449], [-1.362, 2.272, 13.756], [-1.943, 5.297, 13.714], [-6.932, 8.123, 14.406], [0.331, 6.65, 15.443], [-4.626, 9.463, 15.738], [-2.377, 7.574, 15.814], [2.428, 4.486, 15.905], [-4.483, 5.87, 16.101], [-0.172, 3.199, 16.334], [-1.991, 5.09, 17.667], [-7.157, 8.317, 17.778], [-0.741, 7.708, 18.084], [2.213, 2.845, 18.193], [-3.463, 8.549, 18.502], [1.338, 5.602, 18.452], [-0.038, 3.098, 19.921], [-4.892, 6.088, 19.85], [-2.811, 3.92, 20.225], [-5.736, 8.819, 20.285], [3.443, 3.538, 20.822], [-1.5, 6.547, 20.723]]}}, {"contact_face": "(001)", "contact_strains_percent": [-2.2, -5.9], "area_angstrom2": 76.9, "formula": "Ge42Si40Sn49Ta18", "electron_barrier_eV": 0.71, "hole_barrier_eV": 0.33, "interface_energy_J_per_m2": 0.77, "rough_electron_barriers_at_the_semiconductors_upper_and_lower_faces_from_the_field_in_its_middle_eV": [0.79, 0.62], "k_mesh": [6, 2, 1], "largest_force_eV_per_angstrom": 0.08, "relaxation_settled": true, "thickest_mixed_layer_angstrom": 0.3, "contact_atoms": 67, "contact_atoms_over_3.6_angstrom_from_the_semiconductors": 57, "structure_from_the_learned_potential": {"lattice_angstrom": [[3.921, 3.921, 0.0], [-11.762, 7.841, 0.0], [-4.525, 3.424, 43.584]], "species": ["Sn", "Sn", "Sn", "Sn", "Sn", "Sn", "Sn", "Sn", "Sn", "Sn", "Sn", "Sn", "Sn", "Ge", "Ge", "Ge", "Ge", "Ge", "Si", "Si", "Si", "Si", "Si", "Ge", "Ge", "Ge", "Ge", "Ge", "Si", "Si", "Si", "Si", "Si", "Ge", "Ge", "Ge", "Ge", "Ge", "Si", "Si", "Si", "Si", "Si", "Ge", "Ge", "Ge", "Ge", "Ge", "Si", "Si", "Si", "Si", "Si", "Ge", "Ge", "Ge", "Ge", "Ge", "Si", "Si", "Si", "Si", "Si", "Ge", "Ge", "Ge", "Ge", "Ge", "Si", "Si", "Si", "Si", "Si", "Ge", "Ge", "Ge", "Ge", "Ge", "Si", "Si", "Si", "Si", "Si", "Ge", "Ge", "Ge", "Ge", "Ge", "Si", "Si", "Si", "Si", "Si", "Ge", "Sn", "Ge", "Sn", "Sn", "Sn", "Sn", "Sn", "Sn", "Sn", "Sn", "Sn", "Sn", "Sn", "Ta", "Ta", "Ta", "Ta", "Ta", "Ta", "Sn", "Sn", "Sn", "Sn", "Sn", "Sn", "Sn", "Sn", "Sn", "Sn", "Sn", "Sn", "Ta", "Ta", "Ta", "Ta", "Ta", "Ta", "Sn", "Sn", "Sn", "Sn", "Sn", "Sn", "Sn", "Sn", "Sn", "Sn", "Sn", "Sn", "Ta", "Ta", "Ta", "Ta", "Ta", "Ta"], "cartesian_positions_angstrom": [[-3.927, 3.931, -16.42], [1.277, 2.623, -16.378], [-5.214, 9.158, -16.381], [-6.134, 5.844, -14.726], [-1.733, 2.006, -14.71], [-7.416, 11.194, -14.627], [-8.281, 8.406, -14.618], [-3.08, 7.021, -14.507], [-0.864, 4.75, -14.508], [0.584, 4.535, -12.028], [-4.492, 7.24, -12.016], [-7.41, 7.621, -12.017], [3.504, 4.154, -12.017], [-7.841, 9.807, -10.495], [0.006, 2.333, -10.462], [-7.849, 5.527, -10.462], [0.013, 6.518, -10.321], [-3.934, 5.248, -10.316], [1.965, 1.978, -9.095], [-5.887, 9.794, -9.092], [-1.96, 5.883, -9.023], [-1.932, 2.118, -9.008], [-5.912, 5.731, -9.008], [1.992, 3.963, -7.696], [-5.91, 7.806, -7.695], [-9.802, 7.847, -7.679], [-2.029, 7.788, -7.554], [-1.891, 3.98, -7.553], [0.008, 0.005, -6.266], [-3.988, 7.83, -6.227], [-7.849, 7.838, -6.267], [0.068, 3.934, -6.228], [-3.921, 3.922, -6.24], [0.0, 1.96, -4.852], [-7.841, 5.881, -4.852], [-7.841, 9.802, -4.852], [0.0, 5.881, -4.852], [-3.921, 5.881, -4.852], [-5.881, 9.802, -3.465], [-1.96, 5.881, -3.465], [-5.881, 5.881, -3.465], [1.96, 1.96, -3.465], [-1.96, 1.96, -3.465], [-9.802, 7.841, -2.079], [-5.881, 3.921, -2.079], [-5.881, 7.841, -2.079], [1.96, 3.921, -2.079], [-1.96, 3.921, -2.079], [-3.921, 7.841, -0.693], [0.0, 3.921, -0.693], [-3.921, 3.921, -0.693], [-7.841, 7.841, -0.693], [0.0, 0.0, -0.693], [-7.841, 5.881, 0.693], [0.0, 5.881, 0.693], [-3.921, 5.881, 0.693], [-7.841, 9.802, 0.693], [0.0, 1.96, 0.693], [-1.96, 5.881, 2.079], [1.96, 1.96, 2.079], [-1.96, 1.96, 2.079], [-5.881, 5.881, 2.079], [-5.881, 9.802, 2.079], [-5.881, 3.921, 3.465], [1.96, 3.921, 3.465], [-1.96, 3.921, 3.465], [-5.881, 7.841, 3.465], [-9.802, 7.841, 3.465], [0.0, 3.921, 4.852], [-7.841, 7.841, 4.852], [0.0, 0.0, 4.852], [-3.921, 3.921, 4.852], [-3.921, 7.841, 4.852], [0.008, 5.86, 6.263], [-7.87, 9.819, 6.237], [-0.015, 1.958, 6.267], [-3.909, 5.869, 6.231], [-7.82, 5.89, 6.227], [-5.88, 9.893, 7.566], [-5.856, 5.888, 7.622], [-1.969, 5.786, 7.643], [1.943, 1.985, 7.666], [-1.968, 1.919, 7.699], [-5.883, 7.948, 8.904], [-1.955, 7.776, 8.944], [-9.803, 7.877, 9.057], [1.955, 3.89, 9.142], [-1.985, 3.844, 9.144], [-3.924, 7.935, 10.276], [-7.774, 7.937, 10.375], [-4.036, 3.734, 10.485], [-7.806, 11.716, 10.506], [-0.025, 3.865, 10.572], [-7.25, 5.95, 11.526], [-4.56, 5.921, 11.725], [-0.398, 5.762, 11.974], [-7.179, 9.762, 12.186], [-0.04, 1.874, 12.287], [-9.658, 8.312, 13.909], [-2.669, 2.161, 14.028], [-2.076, 5.014, 14.07], [-7.478, 6.007, 14.169], [-4.334, 7.173, 14.233], [2.963, 3.412, 14.224], [0.094, 2.797, 15.805], [-6.504, 9.291, 15.871], [-5.156, 4.086, 15.902], [-8.473, 7.339, 16.51], [-3.199, 6.04, 16.589], [2.024, 4.775, 16.541], [-11.07, 8.004, 16.605], [-5.849, 6.662, 16.614], [-0.575, 5.417, 16.598], [-9.113, 9.966, 17.57], [-3.902, 8.65, 17.611], [-2.518, 3.45, 17.581], [-9.965, 6.919, 19.079], [-4.732, 5.611, 19.103], [0.505, 4.318, 19.076], [-6.947, 7.771, 19.084], [-1.69, 6.478, 19.102], [-0.394, 1.261, 19.082], [-9.101, 9.965, 20.578], [-3.876, 8.656, 20.595], [-2.566, 3.433, 20.585], [-6.491, 9.312, 21.514], [-5.179, 4.084, 21.521], [0.052, 2.781, 21.508], [-8.452, 7.352, 21.597], [-3.219, 6.044, 21.602], [2.013, 4.742, 21.59], [-11.062, 8.006, 22.514], [-5.837, 6.697, 22.517], [-0.602, 5.389, 22.518], [-4.98, 9.73, 24.024], [-3.669, 4.507, 24.021], [1.564, 3.216, 24.01], [-7.998, 8.893, 24.024], [-2.776, 7.568, 24.02], [-1.464, 2.356, 24.015], [-5.844, 6.696, 25.516], [-0.607, 5.393, 25.514], [-11.056, 8.01, 25.509], [-3.886, 8.65, 26.51], [-2.569, 3.432, 26.515], [-9.096, 9.977, 26.507], [-6.49, 9.312, 26.604], [-5.196, 4.074, 26.552], [0.055, 2.785, 26.545]]}, "structure_relaxed_in_r2scan": {"lattice_angstrom": [[3.921, 3.921, 0.0], [-11.762, 7.841, 0.0], [-4.522, 3.434, 43.569]], "species": ["Sn", "Sn", "Sn", "Sn", "Sn", "Sn", "Sn", "Sn", "Sn", "Sn", "Sn", "Sn", "Sn", "Ge", "Ge", "Ge", "Ge", "Ge", "Si", "Si", "Si", "Si", "Si", "Ge", "Ge", "Ge", "Ge", "Ge", "Si", "Si", "Si", "Si", "Si", "Ge", "Ge", "Ge", "Ge", "Ge", "Si", "Si", "Si", "Si", "Si", "Ge", "Ge", "Ge", "Ge", "Ge", "Si", "Si", "Si", "Si", "Si", "Ge", "Ge", "Ge", "Ge", "Ge", "Si", "Si", "Si", "Si", "Si", "Ge", "Ge", "Ge", "Ge", "Ge", "Si", "Si", "Si", "Si", "Si", "Ge", "Ge", "Ge", "Ge", "Ge", "Si", "Si", "Si", "Si", "Si", "Ge", "Ge", "Ge", "Ge", "Ge", "Si", "Si", "Si", "Si", "Si", "Ge", "Sn", "Ge", "Sn", "Sn", "Sn", "Sn", "Sn", "Sn", "Sn", "Sn", "Sn", "Sn", "Sn", "Ta", "Ta", "Ta", "Ta", "Ta", "Ta", "Sn", "Sn", "Sn", "Sn", "Sn", "Sn", "Sn", "Sn", "Sn", "Sn", "Sn", "Sn", "Ta", "Ta", "Ta", "Ta", "Ta", "Ta", "Sn", "Sn", "Sn", "Sn", "Sn", "Sn", "Sn", "Sn", "Sn", "Sn", "Sn", "Sn", "Ta", "Ta", "Ta", "Ta", "Ta", "Ta"], "cartesian_positions_angstrom": [[-3.924, 3.927, -16.338], [1.28, 2.619, -16.281], [-5.213, 9.154, -16.285], [-6.165, 5.863, -14.721], [-1.692, 1.991, -14.715], [-7.409, 11.181, -14.628], [-8.282, 8.433, -14.628], [-3.103, 7.032, -14.482], [-0.828, 4.74, -14.481], [0.536, 4.543, -11.972], [-4.455, 7.228, -11.968], [-7.372, 7.614, -12.04], [3.452, 4.154, -12.038], [-7.842, 9.803, -10.51], [-0.015, 2.303, -10.456], [-7.827, 5.547, -10.454], [0.006, 6.532, -10.276], [-3.927, 5.234, -10.277], [1.962, 1.972, -9.103], [-5.884, 9.794, -9.102], [-1.96, 5.882, -8.999], [-1.936, 2.117, -8.986], [-5.905, 5.729, -8.986], [1.992, 3.957, -7.7], [-5.912, 7.808, -7.7], [-9.802, 7.843, -7.682], [-2.034, 7.785, -7.537], [-1.886, 3.98, -7.536], [0.008, 0.003, -6.269], [-3.993, 7.83, -6.22], [-7.85, 7.839, -6.27], [0.073, 3.932, -6.221], [-3.921, 3.921, -6.232], [0.0, 1.96, -4.852], [-7.841, 5.881, -4.852], [-7.841, 9.802, -4.852], [0.0, 5.881, -4.852], [-3.921, 5.881, -4.852], [-5.881, 9.802, -3.465], [-1.96, 5.881, -3.465], [-5.881, 5.881, -3.465], [1.96, 1.96, -3.465], [-1.96, 1.96, -3.465], [-9.802, 7.841, -2.079], [-5.881, 3.921, -2.079], [-5.881, 7.841, -2.079], [1.96, 3.921, -2.079], [-1.96, 3.921, -2.079], [-3.921, 7.841, -0.693], [0.0, 3.921, -0.693], [-3.921, 3.921, -0.693], [-7.841, 7.841, -0.693], [0.0, 0.0, -0.693], [-7.841, 5.881, 0.693], [0.0, 5.881, 0.693], [-3.921, 5.881, 0.693], [-7.841, 9.802, 0.693], [0.0, 1.96, 0.693], [-1.96, 5.881, 2.079], [1.96, 1.96, 2.079], [-1.96, 1.96, 2.079], [-5.881, 5.881, 2.079], [-5.881, 9.802, 2.079], [-5.881, 3.921, 3.465], [1.96, 3.921, 3.465], [-1.96, 3.921, 3.465], [-5.881, 7.841, 3.465], [-9.802, 7.841, 3.465], [0.0, 3.921, 4.852], [-7.841, 7.841, 4.852], [0.0, 0.0, 4.852], [-3.921, 3.921, 4.852], [-3.921, 7.841, 4.852], [0.002, 5.86, 6.267], [-7.867, 9.82, 6.231], [-0.019, 1.959, 6.258], [-3.915, 5.872, 6.234], [-7.817, 5.887, 6.225], [-5.878, 9.875, 7.552], [-5.86, 5.888, 7.625], [-1.976, 5.797, 7.648], [1.94, 1.978, 7.645], [-1.968, 1.926, 7.69], [-5.888, 7.942, 8.907], [-1.955, 7.785, 8.96], [-9.805, 7.863, 9.014], [1.96, 3.892, 9.109], [-1.991, 3.847, 9.139], [-3.93, 7.942, 10.278], [-7.8, 7.93, 10.35], [-4.029, 3.751, 10.501], [-7.8, 11.671, 10.461], [-0.012, 3.884, 10.548], [-7.286, 5.958, 11.531], [-4.604, 5.937, 11.708], [-0.362, 5.759, 11.972], [-7.166, 9.75, 12.149], [-0.023, 1.843, 12.195], [-9.698, 8.314, 13.934], [-2.592, 2.159, 14.001], [-2.11, 5.016, 14.034], [-7.478, 6.003, 14.157], [-4.333, 7.184, 14.224], [2.996, 3.464, 14.217], [0.119, 2.806, 15.717], [-6.51, 9.306, 15.787], [-5.144, 4.086, 15.862], [-8.487, 7.352, 16.492], [-3.187, 6.047, 16.587], [2.029, 4.789, 16.546], [-11.074, 8.019, 16.646], [-5.856, 6.666, 16.608], [-0.57, 5.417, 16.641], [-9.116, 9.978, 17.587], [-3.908, 8.652, 17.585], [-2.52, 3.459, 17.58], [-9.964, 6.919, 19.081], [-4.742, 5.622, 19.096], [0.511, 4.322, 19.086], [-6.938, 7.773, 19.083], [-1.701, 6.494, 19.096], [-0.386, 1.262, 19.097], [-9.107, 9.964, 20.567], [-3.882, 8.657, 20.579], [-2.567, 3.435, 20.561], [-6.492, 9.316, 21.52], [-5.184, 4.09, 21.508], [0.048, 2.794, 21.516], [-8.446, 7.353, 21.594], [-3.22, 6.048, 21.592], [2.014, 4.747, 21.586], [-11.056, 8.017, 22.536], [-5.83, 6.704, 22.553], [-0.603, 5.402, 22.54], [-4.974, 9.736, 24.038], [-3.652, 4.505, 24.014], [1.574, 3.234, 24.009], [-8.002, 8.906, 24.034], [-2.784, 7.565, 24.011], [-1.474, 2.365, 24.016], [-5.835, 6.708, 25.492], [-0.608, 5.401, 25.492], [-11.061, 8.013, 25.491], [-3.874, 8.661, 26.507], [-2.566, 3.439, 26.525], [-9.101, 9.979, 26.506], [-6.486, 9.322, 26.642], [-5.193, 4.082, 26.524], [0.06, 2.796, 26.522]]}}, {"contact_face": "(001)", "contact_strains_percent": [-2.3, -5.9], "area_angstrom2": 76.9, "formula": "Ge45Si40Sn54Ta24", "electron_barrier_eV": 0.81, "hole_barrier_eV": 0.23, "interface_energy_J_per_m2": 0.93, "k_mesh": [6, 2, 1], "largest_force_eV_per_angstrom": 0.057, "relaxation_settled": true, "thickest_mixed_layer_angstrom": 0.0, "contact_atoms": 78, "contact_atoms_over_3.6_angstrom_from_the_semiconductors": 66, "structure_from_the_learned_potential": {"lattice_angstrom": [[3.921, 3.921, 0.0], [-11.762, 7.841, 0.0], [-3.921, -0.011, 46.295]], "species": ["Ta", "Ta", "Ta", "Ta", "Ta", "Ta", "Sn", "Sn", "Sn", "Sn", "Sn", "Sn", "Sn", "Sn", "Sn", "Ge", "Ge", "Ge", "Ge", "Ge", "Si", "Si", "Si", "Si", "Si", "Ge", "Ge", "Ge", "Ge", "Ge", "Si", "Si", "Si", "Si", "Si", "Ge", "Ge", "Ge", "Ge", "Ge", "Si", "Si", "Si", "Si", "Si", "Ge", "Ge", "Ge", "Ge", "Ge", "Si", "Si", "Si", "Si", "Si", "Ge", "Ge", "Ge", "Ge", "Ge", "Si", "Si", "Si", "Si", "Si", "Ge", "Ge", "Ge", "Ge", "Ge", "Si", "Si", "Si", "Si", "Si", "Ge", "Ge", "Ge", "Ge", "Ge", "Si", "Si", "Si", "Si", "Si", "Ge", "Ge", "Ge", "Ge", "Ge", "Si", "Si", "Si", "Si", "Si", "Ge", "Ge", "Ge", "Ge", "Ge", "Sn", "Sn", "Sn", "Sn", "Sn", "Sn", "Sn", "Sn", "Sn", "Ta", "Ta", "Ta", "Ta", "Ta", "Ta", "Sn", "Sn", "Sn", "Sn", "Sn", "Sn", "Sn", "Sn", "Sn", "Sn", "Sn", "Sn", "Ta", "Ta", "Ta", "Ta", "Ta", "Ta", "Sn", "Sn", "Sn", "Sn", "Sn", "Sn", "Sn", "Sn", "Sn", "Sn", "Sn", "Sn", "Ta", "Ta", "Ta", "Ta", "Ta", "Ta", "Sn", "Sn", "Sn", "Sn", "Sn", "Sn", "Sn", "Sn", "Sn", "Sn", "Sn", "Sn"], "cartesian_positions_angstrom": [[0.643, 1.276, -15.08], [-0.642, 6.574, -15.077], [-1.958, 1.968, -14.99], [-8.502, 8.504, -14.94], [-3.256, 7.191, -14.94], [-5.878, 7.851, -14.873], [-7.832, 5.888, -14.313], [2.522, 3.264, -14.269], [-2.525, 4.592, -14.261], [-10.332, 7.302, -12.953], [-5.351, 4.448, -12.929], [0.358, 5.334, -12.621], [-0.353, 2.516, -12.618], [-7.394, 8.278, -12.171], [-4.371, 7.414, -12.17], [-7.841, 5.887, -10.642], [-3.934, 5.319, -10.342], [-7.824, 10.378, -10.342], [-3.882, 2.643, -10.302], [-0.034, 1.29, -10.299], [-5.812, 9.897, -9.086], [-5.949, 5.798, -9.088], [-1.938, 5.897, -9.049], [1.943, 1.952, -9.047], [-1.96, 1.965, -8.99], [-5.88, 7.846, -7.746], [1.888, 3.911, -7.621], [-1.886, 3.938, -7.621], [-2.031, 7.828, -7.61], [-9.729, 7.864, -7.608], [-0.0, -0.0, -6.275], [-3.975, 7.836, -6.246], [-7.786, 7.848, -6.245], [0.0, 3.922, -6.19], [-3.92, 3.924, -6.276], [0.0, 1.96, -4.852], [-7.841, 5.881, -4.852], [-7.841, 9.802, -4.852], [0.0, 5.881, -4.852], [-3.921, 5.881, -4.852], [-5.881, 9.802, -3.465], [-1.96, 5.881, -3.465], [-5.881, 5.881, -3.465], [1.96, 1.96, -3.465], [-1.96, 1.96, -3.465], [-9.802, 7.841, -2.079], [-5.881, 3.921, -2.079], [-5.881, 7.841, -2.079], [1.96, 3.921, -2.079], [-1.96, 3.921, -2.079], [-3.921, 7.841, -0.693], [0.0, 3.921, -0.693], [-3.921, 3.921, -0.693], [-7.841, 7.841, -0.693], [0.0, 0.0, -0.693], [-7.841, 5.881, 0.693], [0.0, 5.881, 0.693], [-3.921, 5.881, 0.693], [-7.841, 9.802, 0.693], [0.0, 1.96, 0.693], [-1.96, 5.881, 2.079], [1.96, 1.96, 2.079], [-1.96, 1.96, 2.079], [-5.881, 5.881, 2.079], [-5.881, 9.802, 2.079], [-5.881, 3.921, 3.465], [1.96, 3.921, 3.465], [-1.96, 3.921, 3.465], [-5.881, 7.841, 3.465], [-9.802, 7.841, 3.465], [0.0, 3.921, 4.852], [-7.841, 7.841, 4.852], [0.0, 0.0, 4.852], [-3.921, 3.921, 4.852], [-3.921, 7.841, 4.852], [0.032, 5.884, 6.234], [-7.842, 9.8, 6.249], [-0.01, 1.949, 6.252], [-3.953, 5.876, 6.233], [-7.832, 5.89, 6.252], [-1.961, 5.879, 7.549], [-5.873, 9.855, 7.636], [-9.812, 9.74, 7.637], [-5.888, 5.876, 7.681], [-1.955, 1.957, 7.682], [-5.859, 7.912, 9.003], [1.938, 3.838, 9.006], [-1.946, 4.003, 9.005], [-1.976, 7.75, 9.007], [-9.802, 7.836, 9.14], [-3.921, 3.916, 10.372], [-3.93, 7.81, 10.441], [0.004, 3.934, 10.441], [-7.751, 7.899, 10.475], [3.831, 3.847, 10.476], [0.67, 5.915, 11.685], [-4.598, 5.832, 11.689], [-7.27, 5.887, 11.73], [-0.579, 1.936, 11.734], [-7.84, 9.792, 12.024], [-9.381, 6.315, 13.549], [-10.219, 9.355, 13.552], [-3.372, 5.525, 14.009], [-0.55, 6.223, 14.012], [2.516, 4.455, 14.339], [-6.446, 7.294, 14.346], [-6.543, 4.461, 15.644], [-1.296, 3.361, 15.655], [-7.838, 9.795, 15.699], [-9.799, 7.835, 16.249], [-5.219, 9.133, 16.321], [1.303, 2.617, 16.324], [-3.92, 3.915, 16.376], [0.694, 5.235, 16.468], [-4.614, 6.515, 16.469], [-0.608, 0.649, 17.475], [-7.228, 7.18, 17.479], [-1.959, 5.877, 17.46], [-6.308, 10.242, 18.831], [-5.023, 5.0, 18.907], [0.213, 3.715, 18.892], [-4.132, 8.033, 18.894], [-2.817, 2.826, 18.911], [-9.374, 9.344, 18.835], [-0.651, 0.65, 20.466], [-7.182, 7.18, 20.468], [-1.957, 5.875, 20.461], [-7.839, 9.795, 21.288], [-6.534, 4.567, 21.324], [-1.302, 3.26, 21.324], [-5.227, 9.147, 21.394], [-3.919, 3.915, 21.415], [1.311, 2.605, 21.394], [-9.801, 7.837, 22.307], [-4.576, 6.533, 22.31], [0.657, 5.22, 22.31], [-6.749, 8.706, 23.839], [-1.517, 7.394, 23.84], [-0.206, 2.163, 23.838], [2.828, 3.044, 23.842], [-7.637, 5.667, 23.843], [-2.404, 4.356, 23.843], [-9.799, 7.835, 25.37], [-4.575, 6.531, 25.37], [0.658, 5.219, 25.37], [-7.191, 7.184, 26.284], [-1.959, 5.876, 26.264], [-0.647, 0.647, 26.283], [-7.838, 9.797, 26.391], [-6.533, 4.571, 26.357], [-1.304, 3.261, 26.356], [1.308, 2.61, 27.218], [-5.222, 9.141, 27.223], [-3.918, 3.915, 27.226], [-8.291, 8.262, 28.84], [-3.052, 6.973, 28.771], [-1.765, 1.741, 28.784], [-6.078, 6.088, 28.79], [-0.87, 4.776, 28.776], [-7.39, 11.332, 28.845], [1.304, 2.569, 30.205], [-5.22, 9.185, 30.215], [-3.92, 3.917, 30.226]]}, "structure_relaxed_in_r2scan": {"lattice_angstrom": [[3.921, 3.921, 0.0], [-11.762, 7.841, 0.0], [-3.916, -0.006, 46.316]], "species": ["Ta", "Ta", "Ta", "Ta", "Ta", "Ta", "Sn", "Sn", "Sn", "Sn", "Sn", "Sn", "Sn", "Sn", "Sn", "Ge", "Ge", "Ge", "Ge", "Ge", "Si", "Si", "Si", "Si", "Si", "Ge", "Ge", "Ge", "Ge", "Ge", "Si", "Si", "Si", "Si", "Si", "Ge", "Ge", "Ge", "Ge", "Ge", "Si", "Si", "Si", "Si", "Si", "Ge", "Ge", "Ge", "Ge", "Ge", "Si", "Si", "Si", "Si", "Si", "Ge", "Ge", "Ge", "Ge", "Ge", "Si", "Si", "Si", "Si", "Si", "Ge", "Ge", "Ge", "Ge", "Ge", "Si", "Si", "Si", "Si", "Si", "Ge", "Ge", "Ge", "Ge", "Ge", "Si", "Si", "Si", "Si", "Si", "Ge", "Ge", "Ge", "Ge", "Ge", "Si", "Si", "Si", "Si", "Si", "Ge", "Ge", "Ge", "Ge", "Ge", "Sn", "Sn", "Sn", "Sn", "Sn", "Sn", "Sn", "Sn", "Sn", "Ta", "Ta", "Ta", "Ta", "Ta", "Ta", "Sn", "Sn", "Sn", "Sn", "Sn", "Sn", "Sn", "Sn", "Sn", "Sn", "Sn", "Sn", "Ta", "Ta", "Ta", "Ta", "Ta", "Ta", "Sn", "Sn", "Sn", "Sn", "Sn", "Sn", "Sn", "Sn", "Sn", "Sn", "Sn", "Sn", "Ta", "Ta", "Ta", "Ta", "Ta", "Ta", "Sn", "Sn", "Sn", "Sn", "Sn", "Sn", "Sn", "Sn", "Sn", "Sn", "Sn", "Sn"], "cartesian_positions_angstrom": [[0.648, 1.29, -15.108], [-0.653, 6.549, -15.108], [-1.962, 1.96, -15.011], [-8.507, 8.492, -14.986], [-3.259, 7.192, -14.989], [-5.882, 7.847, -14.856], [-7.835, 5.882, -14.305], [2.559, 3.265, -14.235], [-2.569, 4.576, -14.237], [-10.277, 7.439, -12.874], [-5.415, 4.286, -12.857], [0.385, 5.327, -12.62], [-0.389, 2.513, -12.62], [-7.404, 8.322, -12.141], [-4.372, 7.347, -12.147], [-7.845, 5.873, -10.626], [-3.916, 5.319, -10.283], [-7.848, 10.363, -10.285], [-3.878, 2.66, -10.286], [-0.044, 1.26, -10.288], [-5.815, 9.882, -9.063], [-5.951, 5.799, -9.064], [-1.926, 5.906, -9.016], [1.924, 1.935, -9.017], [-1.96, 1.959, -8.975], [-5.882, 7.841, -7.73], [1.878, 3.904, -7.615], [-1.88, 3.935, -7.615], [-2.03, 7.835, -7.59], [-9.734, 7.847, -7.591], [-0.006, -0.004, -6.271], [-3.974, 7.836, -6.237], [-7.79, 7.846, -6.237], [-0.001, 3.92, -6.178], [-3.916, 3.924, -6.271], [0.0, 1.96, -4.852], [-7.841, 5.881, -4.852], [-7.841, 9.802, -4.852], [0.0, 5.881, -4.852], [-3.921, 5.881, -4.852], [-5.881, 9.802, -3.465], [-1.96, 5.881, -3.465], [-5.881, 5.881, -3.465], [1.96, 1.96, -3.465], [-1.96, 1.96, -3.465], [-9.802, 7.841, -2.079], [-5.881, 3.921, -2.079], [-5.881, 7.841, -2.079], [1.96, 3.921, -2.079], [-1.96, 3.921, -2.079], [-3.921, 7.841, -0.693], [0.0, 3.921, -0.693], [-3.921, 3.921, -0.693], [-7.841, 7.841, -0.693], [0.0, 0.0, -0.693], [-7.841, 5.881, 0.693], [0.0, 5.881, 0.693], [-3.921, 5.881, 0.693], [-7.841, 9.802, 0.693], [0.0, 1.96, 0.693], [-1.96, 5.881, 2.079], [1.96, 1.96, 2.079], [-1.96, 1.96, 2.079], [-5.881, 5.881, 2.079], [-5.881, 9.802, 2.079], [-5.881, 3.921, 3.465], [1.96, 3.921, 3.465], [-1.96, 3.921, 3.465], [-5.881, 7.841, 3.465], [-9.802, 7.841, 3.465], [0.0, 3.921, 4.852], [-7.841, 7.841, 4.852], [0.0, 0.0, 4.852], [-3.921, 3.921, 4.852], [-3.921, 7.841, 4.852], [0.037, 5.886, 6.229], [-7.841, 9.801, 6.242], [-0.008, 1.951, 6.245], [-3.956, 5.876, 6.229], [-7.832, 5.89, 6.246], [-1.96, 5.88, 7.529], [-5.873, 9.854, 7.622], [-9.808, 9.747, 7.622], [-5.891, 5.874, 7.672], [-1.949, 1.966, 7.672], [-5.872, 7.913, 8.979], [1.954, 3.848, 8.977], [-1.942, 4.015, 8.992], [-1.976, 7.745, 8.992], [-9.801, 7.84, 9.117], [-3.919, 3.92, 10.351], [-3.941, 7.802, 10.4], [0.024, 3.958, 10.399], [-7.76, 7.905, 10.448], [3.84, 3.855, 10.448], [0.702, 5.926, 11.666], [-4.618, 5.833, 11.667], [-7.276, 5.871, 11.667], [-0.562, 1.969, 11.666], [-7.844, 9.8, 12.003], [-9.318, 6.313, 13.52], [-10.289, 9.357, 13.523], [-3.362, 5.485, 13.999], [-0.554, 6.268, 13.999], [2.329, 4.391, 14.239], [-6.257, 7.36, 14.245], [-6.534, 4.52, 15.618], [-1.302, 3.31, 15.618], [-7.839, 9.799, 15.685], [-9.798, 7.836, 16.243], [-5.227, 9.132, 16.363], [1.312, 2.62, 16.363], [-3.918, 3.916, 16.388], [0.671, 5.227, 16.496], [-4.588, 6.525, 16.497], [-0.612, 0.658, 17.401], [-7.224, 7.173, 17.403], [-1.958, 5.876, 17.419], [-6.313, 10.26, 18.839], [-5.021, 5.014, 18.917], [0.212, 3.714, 18.914], [-4.128, 8.038, 18.914], [-2.815, 2.817, 18.917], [-9.364, 9.333, 18.839], [-0.643, 0.652, 20.418], [-7.193, 7.178, 20.419], [-1.958, 5.876, 20.439], [-7.838, 9.796, 21.269], [-6.534, 4.575, 21.329], [-1.302, 3.255, 21.328], [-5.234, 9.14, 21.433], [-3.918, 3.915, 21.44], [1.319, 2.611, 21.433], [-9.799, 7.836, 22.26], [-4.569, 6.53, 22.296], [0.654, 5.222, 22.296], [-6.737, 8.696, 23.847], [-1.499, 7.378, 23.846], [-0.187, 2.151, 23.849], [2.822, 3.055, 23.846], [-7.649, 5.68, 23.849], [-2.416, 4.373, 23.846], [-9.799, 7.836, 25.437], [-4.571, 6.532, 25.405], [0.655, 5.22, 25.404], [-7.182, 7.192, 26.262], [-1.958, 5.876, 26.256], [-0.654, 0.639, 26.263], [-7.838, 9.796, 26.424], [-6.537, 4.572, 26.372], [-1.299, 3.259, 26.372], [1.305, 2.599, 27.281], [-5.22, 9.153, 27.284], [-3.918, 3.915, 27.253], [-8.3, 8.267, 28.854], [-3.055, 6.976, 28.782], [-1.759, 1.744, 28.786], [-6.076, 6.086, 28.785], [-0.861, 4.774, 28.782], [-7.378, 11.326, 28.855], [1.304, 2.57, 30.289], [-5.217, 9.181, 30.294], [-3.918, 3.914, 30.28]]}}], "run_times": ["structure search with the learned potential PET-MAD, 3 runs (111 to 163 atoms): 413 to 618 s each on 16 vCPUs (AMD EPYC).", "r²SCAN relaxation in our DFT code, 3 runs (111 to 163 atoms): 60 to 595 s each on 16 vCPUs (AMD EPYC).", "r²SCAN single point in our DFT code (111 atoms): 357 s on 16 vCPUs (AMD EPYC).", "r²SCAN single point in our DFT code (149 atoms): 164 s on 16 vCPUs (AMD EPYC).", "r²SCAN single point in our DFT code (163 atoms): 116 s on 60 vCPUs (AMD EPYC)."]}